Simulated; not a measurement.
{"formula": "Mg4In4Ga", "space_group": "I4/mmm", "property": "electric field gradients and quadrupole couplings", "method": {"name": "r²SCAN", "program": "dft", "known_error": "In our tests on 74 crystals, 83 quadrupole couplings of various elements lay typically 10% from the measured ones, and within 25% four times in five, though small ones can be far off."}, "notes": ["The gradients are for atoms at rest. Vzz is the tensor's principal value of largest size. A coupling is the size of eQVzz/h, for the isotope's tabulated quadrupole moment Q (Stone, IAEA, INDC(NDS)-0833, 2021).", "Spin–orbit coupling is left out, which can move the gradients at and beside In. In our tests it moved some heavy elements' by next to nothing, and Bi's in Bi₂Se₃ by over half."], "caution": "Some of these results are doubtful; see the notes after them.", "values": {"sites": {"Mg": {"Vzz_1e21_V_per_m2": -0.09, "asymmetry": 0.08, "isotope": "25Mg", "quadrupole_coupling_size_MHz": 0.419, "highest_NQR_line_MHz": 0.125}, "In": {"Vzz_1e21_V_per_m2": 4.26, "asymmetry": 0.1, "isotope": "115In", "quadrupole_coupling_size_MHz": 79.6, "highest_NQR_line_MHz": 13.3}, "Ga": {"Vzz_1e21_V_per_m2": -4.73, "asymmetry": 0.0, "Vzz_axis": "along c", "isotope": "69Ga", "quadrupole_coupling_size_MHz": 19.6, "highest_NQR_line_MHz": 9.78}}}, "structure": {"cell": {"a": 9.609, "c": 4.369}, "sites": [["Mg", "8h", 0.3374, 0.3374, 0], ["In", "8i", 0.324, 0, 0], ["Ga", "2a", 0, 0, 0]], "relaxed_in": "r²SCAN", "starting_structure": "a calculated one from the Alexandria database"}, "ground_state": {"method": "r²SCAN", "program": "dft", "energy_above_hull_meV_per_atom": 56, "magnetic_order": "none"}, "notes_on_the_results": {"notes": ["At Ga, a coarser mesh of k-points changes the gradient by 7%.", "By Löwdin's projections, Ga's p orbital along the axis of Vzz holds 1.12 electrons, and the two across it 0.79 each on average. These counts move charge from anions to cations, so they compare only between sites with like neighbours, and to about 0.03 electron. In our tests such counts followed large changes of a gradient, but not always those of about 10%.", "At Mg and In, a coarser mesh of k-points may change the gradient by up to a quarter, or by 0.04 × 10²¹ V/m² where it is small."]}, "run_times": {"this_property": ["r²SCAN single point with electric field gradients (9 atoms, 2,187 k-points): 14 s on 16 vCPUs (AMD EPYC).", "r²SCAN single point with electric field gradients (9 atoms, 1,029 k-points): 23 s on 4 vCPUs (AMD EPYC).", "r²SCAN single point (9 atoms, 648 k-points): 33 s on 4 vCPUs (AMD EPYC).", "Together these used 7.5 vCPU-minutes."]}}